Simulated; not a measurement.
{"formula": "Li3Mn2HfSe6", "space_group": "C2/m", "property": "plasma frequency and Fermi velocity", "method": {"name": "r²SCAN", "program": "The DFT code and BoltzTraP2 26.3.1", "known_error": "In our tests on 28 metals, its plasma frequencies missed the measured ones by 13% in the median and were mostly too high, most of all in the magnets Fe and FeSn, at 1.7 and 2.6 times the measured."}, "notes": ["BoltzTraP2 interpolated the bands from 1828 irreducible k-points. The sums over the Fermi surface are at 300 K, without spin–orbit coupling. The plasma frequency is Drude's, unscreened. All electrons are taken to have one mean free path λ, which isn't calculated. Correlations that make electrons heavier are left out.", "These are the figures of the magnetic order that is given, and can change much with that order.", "The remaining notes are on the crystal's structure and ground state.", "Without a U, r²SCAN can turn an insulating sulfide or selenide with moments into a metal, as r²SCAN did GaV₄S₈ in our tests, though most such metals had no gap in HSE06 either.", "r²SCAN can give a metal moments that are too large, or that the real one lacks, and can choose the wrong order."], "values": {"plasma_frequency_eV": 1.48, "rms_fermi_velocity_1e5_m_per_s": 2.24, "resistivity_times_mean_free_path_1e-16_ohm_m2": 54.5, "lowest_plasma_frequency_eV": 1.31, "highest_plasma_frequency_eV": 1.72, "resistivity_times_mean_free_path_along_best_axis_1e-16_ohm_m2": 42.2, "resistivity_times_mean_free_path_along_worst_axis_1e-16_ohm_m2": 67.6, "spin_polarisation_of_current_percent": 100}, "structure": {"cell": {"a": 6.565, "b": 11.408, "c": 6.744, "beta": 108.81}, "sites": [["Li", "2a", 0, 0, 0], ["Li", "4g", 0, 0.3329, 0], ["Mn", "4h", 0, 0.1666, 0.5], ["Hf", "2d", 0, 0.5, 0.5], ["Se", "4i", 0.2463, 0, 0.7387], ["Se", "8j", 0.2467, 0.3334, 0.738]], "relaxed_in": "r²SCAN", "starting_structure": "a calculated one from the Alexandria database"}, "ground_state": {"method": "r²SCAN", "program": "dft", "energy_above_hull_meV_per_atom": 19, "magnetic_order": "ferromagnetic"}, "notes_on_the_results": {"notes": ["The plasma frequency is 1.72 eV normal to the bc plane, 1.37 along b and 1.31 along c, with a root mean square of 1.48.", "The resistivity times λ is 42.2 × 10⁻¹⁶ Ω m² at 2° from the normal to the bc plane, 60.4 along b and 67.6 at 2° from c, with a harmonic mean of 54.5.", "The mean plasma frequency is 1.48 eV for the majority spin and 0.00 eV for the minority spin, which add in squares. In these sums the two spins have 0.33 and 0.00 states per eV and atom. With one relaxation time, the current's spin polarisation is 100%, in favour of the majority spin.", "The remaining notes are on the crystal's structure and ground state.", "The ground state's Fermi level lies about 0.4 eV below a gap of about 0.7 eV, with 1 hole between them for every 12 atoms."]}, "run_times": {"this_property": ["r²SCAN single point with band energies, 9 runs (12 atoms, 8×8×8 k-mesh, spin-polarised): from 41 s to 2.1 min (both of those: bands at 609 k-points) on 16 vCPUs, summing to 15 min.", "BoltzTraP2, band interpolation and Boltzmann transport, 4 runs (12 atoms, 7 bands): from 3 s (94 irreducible k-points) to 13 s (1,828 irreducible k-points) on 4 vCPUs (AMD EPYC), summing to 23 s.", "Together these used 4.0 vCPU-hours."]}}